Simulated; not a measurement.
{"formula": "Ba3Sr3As4P2", "space_group": "P-62m", "property": "spin–orbit splittings at the band edges", "method": {"name": "r²SCAN with spin–orbit coupling", "program": "dft", "known_error": "In our tests on 11 semiconductors with no atom heavier than tellurium, r²SCAN's split-off energies were typically 5% under the measured ones (in Carrier and Wei, arXiv:cond-mat/0403409), while its gaps are usually too narrow, and its spin splittings have had only one test against measurement (Sakano et al., arXiv:1205.3005)."}, "notes": ["The bands, and so the gap, were made self-consistent with spin–orbit coupling, with no atom moved."], "caution": "Some of these results are doubtful; see the notes after them.", "structure": {"cell": {"a": 8.448, "c": 6.269}, "sites": [["Ba", "3f", 0.3005, 0, 0], ["Sr", "3g", 0.6506, 0, 0.5], ["As", "4h", "1/3", "2/3", 0.2084], ["P", "2e", 0, 0, 0.3221]], "relaxed_in": "r²SCAN+rVV10", "starting_structure": "a calculated one from the Open Quantum Materials Database"}, "values": {"r²SCAN_gap_without_the_coupling_eV": 0.38, "r²SCAN_gap_with_the_coupling_eV": 0.33, "valence_top_at": "Γ", "conduction_bottom_at": "A", "valence_spin_splitting_meV": 0, "valence_spin_splitting_coefficient_α_eV_Å": 0.06, "conduction_spin_splitting_meV": 0, "conduction_spin_splitting_coefficient_α_eV_Å": "under 0.05"}, "ground_state": {"method": "r²SCAN+rVV10", "program": "dft", "energy_above_hull_meV_per_atom": 39, "magnetic_order": "none"}, "notes_on_the_results": {"notes": ["r²SCAN's gap with the coupling, 0.33 eV, is well under HSE06's with spin–orbit coupling, 0.66, which can make the spin splittings many times too large.", "Without the coupling, neither edge is a threefold level that lies clear of the other bands, so no split-off energy is given.", "Spins at the valence edge: the band's two branches lie within 1 meV of each other. Near Γ they part by 2αk, with a linear coefficient α of 0.06 eV Å along [0 0 1] and next to nothing across it. The two branches carry next to no spin.", "Spins at the conduction edge: the band's two branches lie within 1 meV of each other. Near A they have no splitting that is linear in k, or one with a coefficient under 0.05 eV Å.", "The remaining notes are on the crystal's structure and ground state.", "In r²SCAN+rVV10, a gap as narrow as this crystal's is often half the real one, or less."]}, "run_times": {"this_property": ["r²SCAN single point, 2 runs (12 atoms): 11 s (36 k-points) and 19 s (150 k-points) on 4 vCPUs (AMD EPYC).", "r²SCAN single point with band energies (12 atoms, 80 k-points, bands at 64 k-points): 14 s on 16 vCPUs (AMD EPYC).", "r²SCAN single point with band energies (12 atoms, 80 k-points, bands at 12 k-points): 19 s on 4 vCPUs (AMD EPYC).", "r²SCAN+SOC single point with band energies (12 atoms, 80 k-points, with a search for the band edges over many further k-points): 38 s on 16 vCPUs (AMD EPYC).", "Together these used 17 vCPU-minutes."]}}